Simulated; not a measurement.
{"formula": "SrPtBi", "space_group": "I4_1md", "property": "plasma frequency and Fermi velocity", "method": {"name": "r²SCAN+rVV10", "program": "The DFT code and BoltzTraP2 26.3.1", "known_error": "In our tests on 28 metals, its plasma frequencies missed the measured ones by 13% in the median and were mostly too high, most of all in the magnets Fe and FeSn, at 1.7 and 2.6 times the measured."}, "notes": ["BoltzTraP2 interpolated the bands from 157 irreducible k-points. The sums over the Fermi surface are at 300 K, without spin–orbit coupling. The plasma frequency is Drude's, unscreened. All electrons are taken to have one mean free path λ, which isn't calculated. Correlations that make electrons heavier are left out."], "caution": "The crystal's structure or ground state is in some doubt; see the notes after the results.", "structure": {"cell": {"a": 4.525, "c": 16.476}, "sites": [["Sr", "4a", 0, 0, 0], ["Pt", "4a", 0, 0, 0.4234], ["Bi", "4a", 0, 0, 0.5858]], "relaxed_in": "r²SCAN+rVV10", "starting_structure": "a calculated one from the Alexandria database"}, "values": {"plasma_frequency_eV": 3.37, "rms_fermi_velocity_1e5_m_per_s": 5.94, "resistivity_times_mean_free_path_1e-16_ohm_m2": 26.2, "lowest_plasma_frequency_eV": 3.08, "highest_plasma_frequency_eV": 3.51, "resistivity_times_mean_free_path_along_best_axis_1e-16_ohm_m2": 23.6, "resistivity_times_mean_free_path_along_worst_axis_1e-16_ohm_m2": 33.7}, "ground_state": {"method": "r²SCAN+rVV10", "program": "dft", "energy_above_hull_meV_per_atom": 46, "magnetic_order": "none"}, "notes_on_the_results": {"notes": ["The plasma frequency is 3.51 eV in the ab plane and 3.08 along c, with a root mean square of 3.37. On their own k-mesh, these sums have 0.35 states per eV and atom at the Fermi level.", "The resistivity times λ is 23.6 × 10⁻¹⁶ Ω m² in the ab plane and 33.7 along c, with a harmonic mean of 26.2.", "The remaining notes are on the crystal's structure and ground state.", "The crystal lies 46 meV per atom above another structure of this formula, one from Alexandria in space group Pnma."]}, "run_times": {"this_property": ["r²SCAN+rVV10 single point with band energies (6 atoms, 288 k-points, bands at 48 k-points): 24 s on 4 vCPUs (Intel Xeon).", "r²SCAN+rVV10 single point with band energies, 2 runs (6 atoms, 288 k-points): 9 s (bands at 157 k-points) and 14 s (bands at 320 k-points) on 16 vCPUs.", "BoltzTraP2, band interpolation and Boltzmann transport, 2 runs (6 atoms, 5 bands): 5 s (48 irreducible k-points) and 5 s (157 irreducible k-points) on 4 vCPUs (Intel Xeon).", "Together these used 8.4 vCPU-minutes."]}}